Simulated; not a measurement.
{"material": "amorphous SiO₂/largely crystalline HfO₂ with an oxide layer of 50% B and 50% Zr", "family": "dipole layers between amorphous silica and largely crystalline hafnia", "design": {"dopant": "B", "codopant": "Zr", "share": 50}, "added_cations_1e14_per_cm2": {"B": 3.63, "Zr": 3.63}, "method": "Learned potentials made this structure. NEP89 quenched the two films, and PET-MAD relaxed them, and then, with every mass set to 25 u, melted the middle of the stack at 5000 K, held it at 3200 K for 4.5 ps, cooled it to 1400 K in 9 ps and then to 100 K, and relaxed it. r²SCAN at 500 eV (PAW, Γ point, dipole correction) then relaxed it for up to 12 steps, towards 0.12 eV/Å. Atoms tagged 0 stayed where the potentials put them, and those tagged 2 moved as one body. The undoped stacks' and crystalline oxides' values were calculated beforehand in the DFT code, with the same PAW files. A threshold shift is the vacuum step of a blank, which is the same stack with a layer of HfO₂, less this stack's.", "check_against_measurements": "This method missed its check: for six elements, differences between mean shifts were 0.32 V off, where 0.25 was allowed and predicting no change gives 0.44. That supports a large change's direction, and not its size. The other quantities are unchecked. No measured shift was compared for B. No measured shift was compared for Zr.", "limits": "There is no silicon channel, gate metal or fixed charge, and the layer was put at the interface by hand. The potentials have no explicit long-range electrostatics. PET-MAD's energies favour large dipoles more than r²SCAN's do, so it probably exaggerates differences between layers. The slab's free faces can set its gap. The melt's height is fixed by an assumed volume for each oxide, which the added thickness mostly repeats.", "note": "This is one small glass. Its step scatters from glass to glass by 0.6 to 1.2 V, depending on the layer, so only the mean of many is a prediction. A state's shares are as the DFT code divides it among the atoms, and another division would give other shares.", "zero_of_the_shifts": "The blank only adds HfO₂ to HfO₂, which should shift nothing, yet its vacuum step lies 0.26 ± 0.05 V from that of the stack with no layer, for an unknown cause. So the zero of these shifts is unsure by about that much, and those from the blank were mostly more negative than the measured ones. This layer's mean shift is negative from the blank and positive from the stack with no layer, so the calculation doesn't show which way it moves a threshold.", "threshold_shift_of_all_cells_V": {"mean": -0.126, "standard_error": 0.064, "cells": 127, "mean_from_the_stack_with_no_layer": 0.138}, "r2SCAN": {"vacuum_step_hafnia_less_silica_eV": -2.246, "slab_gap_eV": 4.115, "highest_filled_state_shares": {"Si": 0.01, "O": 0.95, "Hf": 0.01, "B": 0.01, "Zr": 0.02}, "lowest_empty_state_shares": {"Si": 0.0, "O": 0.4, "Hf": 0.6, "B": 0.0, "Zr": 0.0}, "threshold_shift_V": 0.413, "largest_force_left_eV_per_angstrom": 0.089, "dopants": {"B": {"effective_coordination_number": 3.21, "oxygen_bond_angstrom": 1.393, "share_of_its_oxygens_on_Si": 0.23, "share_of_its_oxygens_on_Hf": 0.62}, "Zr": {"effective_coordination_number": 5.14, "oxygen_bond_angstrom": 2.058, "share_of_its_oxygens_on_Si": 0.21, "share_of_its_oxygens_on_Hf": 0.58}}, "Si_O_Si_bridges": 44, "oxygens_on_one_Si": 8, "O_O_bonds": 0}, "structure_from_the_learned_potentials": {"cell_angstrom": [10.5, 10.5, 29.0], "elements": "Si O O O O Si O Si O O O O O O O O Si O O O O Si Si O Si Si Si Si O O O O O O O O O Si O O O Si Si O O O Si O Si Si Si Si O O Si O O O O O O O Si Si O O Si Si O Si O O Hf O O O Hf O O Hf O Hf Hf Hf O O O Hf Hf Hf O O O O O O O O O O O Hf O Hf Hf O O O Hf Hf O Hf O Hf O O O O O Hf Hf O O O O O Hf O O O O Hf Hf O Hf O O O O O O O Hf Hf O O O O O O O B B Zr O B O O O O B Zr Zr O Zr O", "tags": "1111100110011010000000000111011101111111110010011001101101101011000000012121111111212112121212121221222211211111112122222122211122122111222212221111111111111111111111", "positions_angstrom": [[1.662, 9.294, 11.276], [5.851, 3.546, 10.97], [8.566, 9.244, 13.111], [1.794, 7.713, 11.054], [3.002, 9.676, 12.134], [8.188, 0.898, 6.829], [1.486, 5.811, 5.18], [3.662, 0.615, 11.726], [0.064, 5.889, 11.834], [5.612, 6.841, 7.176], [10.018, 4.666, 8.439], [8.057, 2.954, 9.809], [9.602, 4.129, 13.56], [2.063, 1.444, 7.8], [8.765, 9.096, 10.414], [3.98, 1.221, 5.851], [5.26, 0.381, 6.422], [0.76, 6.857, 7.495], [5.217, 0.581, 8.023], [10.128, 4.132, 5.933], [8.543, 2.496, 7.155], [6.962, 6.324, 7.975], [1.515, 7.2, 6.089], [6.756, 0.891, 6.017], [4.861, 9.972, 9.131], [1.566, 6.136, 11.29], [9.355, 2.181, 10.444], [8.766, 8.421, 14.511], [9.312, 0.175, 5.855], [4.008, 0.349, 10.165], [8.134, 4.956, 11.458], [2.593, 5.495, 12.394], [3.102, 7.544, 6.303], [0.305, 9.614, 12.081], [5.049, 1.241, 12.261], [2.475, 1.631, 12.249], [6.244, 9.41, 9.775], [2.184, 1.831, 13.862], [1.534, 10.23, 9.941], [10.306, 1.614, 9.262], [6.668, 5.382, 9.296], [5.567, 2.785, 12.377], [1.259, 4.335, 5.893], [4.125, 8.691, 8.438], [1.649, 5.544, 9.772], [7.865, 5.227, 7.109], [2.407, 1.551, 6.17], [7.633, 7.316, 14.606], [9.623, 4.592, 12.035], [0.943, 5.465, 8.316], [9.067, 4.085, 7.188], [7.731, 9.161, 9.163], [6.497, 4.504, 18.47], [0.387, 9.993, 7.719], [9.244, 9.872, 11.762], [6.36, 0.094, 15.249], [1.448, 0.438, 5.474], [8.951, 0.954, 11.46], [4.414, 3.655, 13.082], [7.754, 7.709, 8.408], [10.209, 3.313, 11.21], [8.077, 10.421, 8.174], [7.174, 4.242, 10.354], [3.184, 4.552, 13.608], [0.643, 8.482, 5.536], [5.111, 9.277, 6.097], [0.287, 9.986, 6.096], [4.492, 8.036, 6.981], [2.027, 2.975, 5.436], [0.948, 0.635, 8.72], [1.867, 4.512, 7.396], [2.041, 3.456, 14.098], [8.42, 9.787, 22.282], [8.72, 6.246, 20.179], [4.539, 9.78, 23.768], [6.666, 5.036, 14.582], [10.046, 0.974, 19.528], [5.944, 9.778, 20.003], [7.012, 3.09, 16.413], [2.323, 6.158, 18.291], [5.932, 6.366, 19.982], [4.661, 8.029, 19.653], [0.585, 1.026, 23.379], [2.136, 9.912, 18.215], [7.305, 1.038, 21.998], [4.054, 5.23, 17.884], [0.656, 9.638, 19.639], [5.837, 1.033, 23.392], [7.344, 6.389, 18.475], [3.177, 6.271, 22.288], [3.041, 8.026, 18.218], [1.73, 9.773, 23.806], [3.412, 9.681, 20.134], [4.539, 6.275, 23.769], [3.398, 6.24, 20.133], [1.732, 6.271, 23.806], [8.675, 0.89, 18.009], [6.984, 6.287, 23.82], [1.734, 2.772, 23.805], [0.74, 6.437, 19.641], [4.589, 4.531, 21.804], [0.587, 8.024, 23.383], [4.585, 1.028, 21.807], [0.586, 4.524, 23.382], [10.198, 0.868, 16.0], [3.956, 10.478, 17.545], [4.542, 2.783, 23.761], [6.199, 0.885, 18.015], [7.287, 2.627, 18.354], [9.972, 7.987, 19.768], [0.683, 0.906, 17.758], [4.724, 0.838, 19.555], [2.671, 1.296, 19.143], [10.207, 4.558, 19.666], [9.832, 1.038, 21.795], [3.171, 3.265, 20.129], [9.837, 8.032, 21.799], [4.59, 8.023, 21.81], [9.79, 9.787, 23.753], [5.836, 4.533, 23.394], [8.422, 6.287, 22.287], [6.129, 8.119, 18.191], [7.307, 8.035, 22.002], [6.985, 2.785, 23.814], [6.982, 9.785, 23.811], [8.658, 9.832, 20.137], [4.872, 4.596, 19.704], [6.683, 6.208, 16.555], [2.058, 1.024, 21.991], [9.791, 6.282, 23.76], [8.779, 2.787, 19.918], [8.42, 2.788, 22.283], [3.175, 9.774, 22.289], [8.706, 8.047, 18.214], [7.354, 9.699, 18.538], [1.115, 4.484, 18.073], [9.834, 4.535, 21.798], [2.063, 8.022, 21.998], [7.307, 4.54, 22.003], [2.059, 4.523, 21.992], [5.733, 2.61, 19.787], [9.793, 2.783, 23.755], [5.838, 8.031, 23.396], [3.175, 2.775, 22.284], [3.421, 1.145, 14.67], [9.945, 2.895, 16.09], [8.742, 5.447, 15.583], [0.91, 9.16, 16.594], [0.992, 6.733, 16.609], [4.46, 2.872, 16.684], [3.739, 5.279, 14.947], [0.574, 7.949, 16.043], [7.433, 6.072, 15.298], [10.349, 4.785, 16.438], [0.877, 1.09, 14.48], [7.672, 0.218, 15.187], [9.069, 4.876, 18.061], [8.56, 9.666, 15.648], [0.841, 2.656, 19.885], [8.438, 1.291, 14.893], [2.186, 2.45, 19.637], [8.06, 3.429, 14.647], [5.264, 4.639, 16.163], [10.256, 7.888, 14.92], [4.78, 1.066, 16.082], [6.893, 2.687, 13.25]]}, "structure_after_r2SCAN": {"cell_angstrom": [10.5, 10.5, 29.0], "elements": "Si O O O O Si O Si O O O O O O O O Si O O O O Si Si O Si Si Si Si O O O O O O O O O Si O O O Si Si O O O Si O Si Si Si Si O O Si O O O O O O O Si Si O O Si Si O Si O O Hf O O O Hf O O Hf O Hf Hf Hf O O O Hf Hf Hf O O O O O O O O O O O Hf O Hf Hf O O O Hf Hf O Hf O Hf O O O O O Hf Hf O O O O O Hf O O O O Hf Hf O Hf O O O O O O O Hf Hf O O O O O O O B B Zr O B O O O O B Zr Zr O Zr O", "tags": "1111100110011010000000000111011101111111110010011001101101101011000000012121111111212112121212121221222211211111112122222122211122122111222212221111111111111111111111", "positions_angstrom": [[1.55, 9.415, 11.327], [5.747, 3.564, 10.871], [8.323, 9.665, 13.019], [1.638, 7.871, 10.965], [2.869, 9.806, 12.211], [8.188, 0.898, 6.829], [1.486, 5.811, 5.18], [3.533, 0.721, 11.718], [-0.077, 6.028, 11.721], [5.612, 6.841, 7.176], [10.018, 4.666, 8.439], [8.031, 3.056, 9.724], [9.374, 4.452, 13.557], [2.063, 1.444, 7.8], [8.764, 9.146, 10.396], [3.98, 1.221, 5.851], [5.26, 0.381, 6.422], [0.76, 6.857, 7.495], [5.217, 0.581, 8.023], [10.128, 4.132, 5.933], [8.543, 2.496, 7.155], [6.962, 6.324, 7.975], [1.515, 7.2, 6.089], [6.756, 0.891, 6.017], [4.861, 9.972, 9.131], [1.428, 6.303, 11.206], [9.351, 2.314, 10.352], [8.427, 8.955, 14.461], [9.312, 0.175, 5.855], [4.027, 0.318, 10.221], [7.996, 5.026, 11.406], [2.483, 5.788, 12.308], [3.102, 7.544, 6.303], [0.185, 9.742, 12.116], [4.852, 1.438, 12.323], [2.289, 1.744, 12.142], [6.244, 9.411, 9.77], [1.883, 2.111, 13.701], [1.511, 10.334, 9.99], [10.338, 1.703, 9.221], [6.575, 5.41, 9.261], [5.359, 2.99, 12.333], [1.259, 4.335, 5.893], [4.125, 8.691, 8.438], [1.626, 5.612, 9.76], [7.865, 5.227, 7.109], [2.407, 1.551, 6.17], [7.263, 7.884, 14.534], [9.492, 4.735, 11.992], [0.943, 5.465, 8.316], [9.067, 4.085, 7.188], [7.723, 9.164, 9.15], [6.005, 5.214, 18.426], [0.387, 9.993, 7.719], [9.156, 10.044, 11.688], [6.02, 0.62, 15.4], [1.448, 0.438, 5.474], [8.889, 1.097, 11.327], [4.21, 3.919, 12.956], [7.754, 7.709, 8.408], [10.12, 3.43, 11.238], [8.077, 10.421, 8.174], [7.081, 4.272, 10.296], [2.985, 4.81, 13.491], [0.643, 8.482, 5.536], [5.111, 9.277, 6.097], [0.287, 9.986, 6.096], [4.492, 8.036, 6.981], [2.027, 2.975, 5.436], [0.948, 0.635, 8.72], [1.867, 4.512, 7.396], [1.801, 3.735, 13.848], [7.877, 10.545, 22.242], [8.199, 6.99, 20.134], [3.996, 10.538, 23.729], [6.278, 5.592, 14.527], [9.545, 1.687, 19.489], [5.426, 10.488, 19.971], [6.659, 3.783, 16.411], [1.859, 6.853, 18.274], [5.426, 7.093, 19.925], [4.17, 8.753, 19.613], [0.042, 1.783, 23.339], [1.654, 10.61, 18.232], [6.762, 1.796, 21.959], [3.575, 5.902, 17.823], [0.148, 10.361, 19.639], [5.294, 1.791, 23.353], [6.856, 7.112, 18.412], [2.634, 7.029, 22.248], [2.569, 8.729, 18.206], [1.187, 10.531, 23.767], [2.887, 10.414, 20.111], [3.996, 7.032, 23.73], [2.898, 6.968, 20.105], [1.189, 7.028, 23.767], [8.17, 1.598, 18.013], [6.442, 7.044, 23.781], [1.192, 3.529, 23.766], [0.229, 7.181, 19.587], [4.046, 5.288, 21.765], [0.045, 8.781, 23.344], [4.043, 1.786, 21.767], [0.044, 5.281, 23.343], [9.864, 1.463, 15.907], [3.483, 11.159, 17.586], [4.0, 3.54, 23.722], [5.704, 1.598, 18.019], [6.795, 3.329, 18.347], [9.46, 8.717, 19.735], [0.199, 1.556, 17.73], [4.212, 1.566, 19.531], [2.173, 2.041, 19.116], [9.706, 5.298, 19.63], [9.289, 1.795, 21.756], [2.625, 4.045, 20.081], [9.294, 8.79, 21.76], [4.047, 8.78, 21.77], [9.247, 10.544, 23.714], [5.293, 5.291, 23.355], [7.88, 7.044, 22.248], [5.628, 8.829, 18.132], [6.765, 8.792, 21.962], [6.442, 3.542, 23.775], [6.439, 10.542, 23.772], [8.135, 10.554, 20.112], [4.372, 5.32, 19.663], [6.329, 6.842, 16.482], [1.516, 1.781, 21.951], [9.248, 7.039, 23.721], [8.26, 3.541, 19.886], [7.878, 3.545, 22.244], [2.632, 10.532, 22.25], [8.212, 8.783, 18.175], [6.844, 10.416, 18.509], [0.656, 5.177, 18.095], [9.291, 5.293, 21.759], [1.52, 8.779, 21.958], [6.764, 5.298, 21.964], [1.516, 5.28, 21.953], [5.204, 3.344, 19.759], [9.25, 3.541, 23.716], [5.295, 8.788, 23.357], [2.632, 3.532, 22.245], [3.051, 1.497, 14.655], [9.651, 3.514, 16.066], [8.375, 6.012, 15.45], [0.485, 9.803, 16.57], [0.635, 7.371, 16.584], [4.099, 3.443, 16.621], [3.434, 5.59, 14.83], [0.201, 8.578, 16.018], [7.055, 6.645, 15.216], [9.948, 5.416, 16.414], [0.496, 1.523, 14.332], [7.321, 0.781, 15.249], [8.619, 5.626, 18.002], [8.246, 10.23, 15.551], [0.318, 3.374, 19.848], [8.043, 1.902, 15.022], [1.668, 3.195, 19.591], [7.716, 4.007, 14.607], [4.914, 5.222, 16.153], [9.907, 8.442, 14.899], [4.377, 1.615, 16.081], [6.638, 3.066, 13.272]]}, "run_times": ["melt and quench of 2 cells with the learned potential PET-MAD, 64 runs (166 atoms): 2,030 to 6,661 s each on 4 vCPUs (AMD EPYC, Intel Xeon).", "r²SCAN relaxation, 127 runs (166 atoms): 93 to 760 s each on 16 vCPUs (AMD EPYC, Intel Xeon).", "HSE06 single point, 4 runs (166 atoms): 392 to 608 s each on 16 vCPUs (AMD EPYC)."]}